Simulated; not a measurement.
{"material": "A free film of antipolar orthorhombic (Pbca) ZrO2 with (010) faces, 6 layers of cations thick, at its crystal's own lattice, bare", "series": ["A free film of ZrO2, about 1.5 nm thick, at its crystal's own lattice, bare. What changes is the phase and its face.", "A free film of ZrO2 with faces that come from the fluorite cube's {100}, 6 layers of cations thick, at its crystal's own lattice, bare. What changes is the phase and its face.", "A free film of a compound in the phase antipolar orthorhombic (Pbca) with (010) faces, 6 layers of cations thick, at its crystal's own lattice, bare. What changes is the compound.", "A free film of antipolar orthorhombic (Pbca) ZrO2 with (010) faces, at its crystal's own lattice, bare. What changes is the thickness.", "A free film of antipolar orthorhombic (Pbca) ZrO2 with (010) faces, 6 layers of cations thick, bare. What changes is the strain.", "A free film of antipolar orthorhombic (Pbca) ZrO2 with (010) faces, 6 layers of cations thick, at its crystal's own lattice, with both faces ended alike. What changes is the ending."], "method": "Plane-wave PAW DFT in VASP 6.6.1, with static nuclei and a 600 eV cutoff, on a neutral periodic film of Zr24O48 with 14 Å of vacuum and a dipole correction. It was cut from the crystal's r²SCAN+rVV10 structure (indexed on a cell of 10.068, 5.263 and 5.085 Å at 90.0°, 90.0° and 90.0°), with a face of 5.085 × 10.068 Å at 90.0°. Energies are on a 2×1 k-mesh that is shifted off Γ. Levels are on a 2×2 one with Γ, which can miss a band's edge, and so are HSE06's energies, as differences from r²SCAN+rVV10's. One-shot HSE06 is HSE06's energy and levels on r²SCAN+rVV10's orbitals, without self-consistency. There is no vibrational energy, substrate or electrode. The learned potential PET-MAD, with an electrostatic term of ours, relaxed 1110 arrangements of a face on 4 cuts of the crystal, with the inside held, and then 70 whole films. It also relaxed 18 starts made from the forms that like films take at another thickness or strain, in a smaller cell or in a like compound. With steps from PET-MAD, r²SCAN+rVV10 relaxed 4 structures, and this is the lowest that keeps the phase. The others ended +0.08, +0.13 and -0.32 eV from it. No larger cell was searched, and no other phase unless this film or a like one fell into it. Every atom was free, with no symmetry. The other functionals' values are single points on that structure and on its crystal's. By our own marks, a film keeps its phase if at most a twentieth of its middle layers' bonds break, as few are new, and as vectors they lie within 0.35 Å of the crystal's on average. A bond that moves by over 1.2 Å counts as broken.", "known_errors": ["r²SCAN+rVV10's bare surface energies, as means over Wulff shapes, against 17 measured on oxides, nearly all by calorimetry on powders: 28% off on average (our mark is 25%), and 7 are too large in size; the changes between them are 79% off (mark 50%), and 37 of 49 go the right way. This missed our marks. The measurements disagree too: monoclinic ZrO2 has 3.45 J/m² by its heat of solution (Radha et al., 2009), and 1.93 by that of adsorbing water (Drazin and Castro, 2015).", "r²SCAN+rVV10's shifts of the outer atoms, against 18 from diffraction on TiO2, Al2O3, MgO and ZnO: 64% off on average (our mark is 40%), and 12 are too large in size; 16 of 18 have the right sign. This missed our marks.", "The crystals' ionisation energies in HSE06, one-shot or self-consistent, against 9 from photoemission on oxides and GaN: 7% off on average (our mark is 10%), and 3 are too large in size; the changes between them are 71% off (mark 50%), and 24 of 27 go the right way. This missed our marks.", "A search with twice the effort, from another seed, found a lower form, by over 0.02 J/m², in 0 of 40 bare films that keep their phase. The largest gain was 0.00 J/m², or 0% of their mean surface energy.", "The records give the forms so found, but a film with no such start may have missed as much.", "In PBEsol, Quantum ESPRESSO's energies for each area differ from VASP's by 1.1% on average, in 82 of our bare films.", "On average over the 319 of our bare ZrO2 films that had both, one-shot HSE06 differs from self-consistent HSE06 by 0.2% in the energy for each area, +0.05 eV (+0.6%) in the ionisation energy and +0.12 eV (+2.4%) in the gap."], "doubts": ["Some of these results are doubtful; see the notes after them."], "thickness_at_the_crystal's_density_nm": 1.58, "r²SCAN+rVV10_phase": "Of the 84 bonds that its middle has as cut, it has broken 0, and it has made 0 new. As vectors they lie 0.07 Å from the crystal's. The coordination there is 6.8. So it keeps its phase. It is only metastable, as another film that was found lies 0.32 eV a cell (13 meV per cation) lower in r²SCAN+rVV10, at the same lattice. Of the 84 bonds that that one's middle has as cut, it has broken 8, and it has made 4 new. As vectors they lie 0.61 Å from the crystal's. The coordination there is 6.9. So it has left its phase, as it was cut. Of the compound's crystals that we calculated, each turned and strained to fit, the nearest to its middle is antipolar orthorhombic (Pbca), with the atoms a root-mean-square 0.45 Å off, and the next is polar orthorhombic (Pca2₁), at 0.55 Å. That is no close fit.", "energies": {"about": "The film's energy over that of its crystal, for the area of its two faces, so it's their mean.", "surface_energy_J_per_m2": {"r²SCAN+rVV10": 1.975, "r²SCAN": 1.72, "PBEsol": 1.575, "LDA": 1.799, "one-shot HSE06": 1.545, "spread_as_percent_of_the_main_value": 22}, "the_compound's_usual_phase": "monoclinic (P2₁/c)", "the_film's_energy_over_that_phase's_crystal_meV_per_cation": {"r²SCAN+rVV10": 547.0, "r²SCAN": 497.8, "PBEsol": 460.5, "LDA": 505.4, "one-shot HSE06": 465.9}, "its_own_crystal's_part_of_that_meV_per_cation": {"r²SCAN+rVV10": 21.0, "r²SCAN": 39.8, "PBEsol": 41.0, "LDA": 26.4, "one-shot HSE06": 54.5}}, "r²SCAN+rVV10_stress": {"about": "The film's stress beyond its crystal's, as the mean of its two faces. It's positive where a face would shrink, and x is along the cell's first axis.", "surface_stress_N_per_m": {"xx": -2.26, "yy": -4.36, "xy": 0.0}}, "levels_eV": {"the_top's_vacuum_over_the_bottom's": {"r²SCAN+rVV10": 0.0, "r²SCAN": 0.0, "PBEsol": 0.0, "LDA": 0.0}, "about_the_edges": "Against the vacuum beside each face. The film's own edges are its last filled and first empty levels, wherever in the film they lie. The crystal's edges are those of the bulk, placed by the mean potential at the middle layers' cations, so they leave out surface states and confinement.", "the_film's_own_edges": {"r²SCAN+rVV10": {"top": {"ionisation_energy": 8.16, "electron_affinity": 4.54}, "bottom": {"ionisation_energy": 8.16, "electron_affinity": 4.54}, "gap": 3.62}, "one-shot HSE06": {"top": {"ionisation_energy": 8.92, "electron_affinity": 4.07}, "bottom": {"ionisation_energy": 8.92, "electron_affinity": 4.07}, "gap": 4.85}}, "the_crystal's_edges": {"r²SCAN+rVV10": {"top": {"ionisation_energy": 8.93, "electron_affinity": 4.58}, "bottom": {"ionisation_energy": 8.93, "electron_affinity": 4.58}, "gap": 4.36}, "one-shot HSE06": {"top": {"ionisation_energy": 9.68, "electron_affinity": 4.11}, "bottom": {"ionisation_energy": 9.68, "electron_affinity": 4.11}, "gap": 5.57}}}, "r²SCAN+rVV10_structure": {"about": "Coordinations are Hoppe's effective ones, with their weighted bond lengths. An anion's charge is Bader's, with its hydrogens'. A face's anions are those down to 1.2 Å under its outer layer of cations.", "space_group_within_0.05_A": "Pca2_1", "its_cut_leaves_two_like_faces": true, "the_crystal": {"coordination": 6.8, "bond_A": 2.151, "bader_charge_e": 2.68, "anions": ["8 O on 3 cations at 2.12 Å, -1.33 e", "8 O on 4 cations at 2.19 Å, -1.35 e"]}, "layers_of_cations_from_the_top": {"coordination": [5.2, 6.7, 6.8, 6.8, 6.7, 5.2], "bond_A": [2.061, 2.141, 2.149, 2.149, 2.141, 2.061], "bader_charge_e": [2.59, 2.67, 2.68, 2.68, 2.67, 2.59]}, "spacings_between_them_A": [2.521, 2.643, 2.639, 2.643, 2.521], "their_changes_from_the_crystal's_percent": [-4.2, 0.5, 0.3, 0.5, -4.2], "each_face's_anions_and_any_foreign_ones_inside": {"top": ["4 O on 2 cations at 1.96 Å, -1.21 e", "2 O on 3 cations at 2.10 Å, -1.33 e", "2 O on 4 cations at 2.26 Å, -1.38 e"], "bottom": ["4 O on 2 cations at 1.96 Å, -1.21 e", "2 O on 3 cations at 2.10 Å, -1.33 e", "2 O on 4 cations at 2.26 Å, -1.38 e"]}, "cell_A": [[5.085, 0.0, 0.0], [0.0, 10.068, 0.0], [0.0, 0.0, 29.2]], "fractional_positions": {"O": "0.5148 0.9902 0.7606; 0.9878 0.4903 0.7606; 0.9831 0.2163 0.7584; 0.5197 0.7163 0.7584; 0.4375 0.2186 0.6998; 0.0652 0.7186 0.6998; 0.0267 0.9833 0.6867; 0.4760 0.4833 0.6867; 0.9734 0.4853 0.6724; 0.5293 0.9854 0.6724; 0.5666 0.7364 0.6664; 0.9361 0.2364 0.6663; 0.3772 0.2891 0.6112; 0.1256 0.7891 0.6112; 0.9957 0.5225 0.5900; 0.5071 0.0225 0.5900; 0.0066 0.0266 0.5898; 0.4963 0.5266 0.5898; 0.6305 0.7878 0.5696; 0.8723 0.2878 0.5695; 0.3716 0.2116 0.5219; 0.1312 0.7116 0.5219; 0.9992 0.9774 0.5031; 0.5035 0.4774 0.5031; 0.0035 0.4774 0.4969; 0.4993 0.9774 0.4969; 0.6312 0.7116 0.4781; 0.8717 0.2116 0.4781; 0.3724 0.2876 0.4305; 0.1304 0.7876 0.4305; 0.9963 0.5263 0.4102; 0.5065 0.0263 0.4102; 0.0072 0.0224 0.4100; 0.4956 0.5224 0.4100; 0.6256 0.7888 0.3888; 0.8771 0.2888 0.3888; 0.4360 0.2359 0.3337; 0.0666 0.7360 0.3337; 0.0290 0.9848 0.3276; 0.4735 0.4848 0.3276; 0.9761 0.4827 0.3133; 0.5265 0.9827 0.3133; 0.5651 0.7180 0.3002; 0.9374 0.2180 0.3002; 0.4832 0.2155 0.2417; 0.0193 0.7155 0.2417; 0.0149 0.9894 0.2394; 0.4872 0.4894 0.2394", "Zr": "0.7429 0.1043 0.7240; 0.7598 0.6043 0.7240; 0.1494 0.3536 0.7201; 0.3534 0.8536 0.7201; 0.2579 0.1146 0.6433; 0.2448 0.6146 0.6433; 0.7697 0.8840 0.6281; 0.7331 0.3840 0.6281; 0.2573 0.8861 0.5515; 0.2455 0.3861 0.5515; 0.7469 0.1160 0.5389; 0.7558 0.6160 0.5389; 0.2558 0.6159 0.4612; 0.2469 0.1159 0.4611; 0.7455 0.3860 0.4485; 0.7573 0.8860 0.4485; 0.2331 0.3837 0.3719; 0.2697 0.8837 0.3719; 0.7448 0.6142 0.3567; 0.7579 0.1142 0.3567; 0.8533 0.8529 0.2799; 0.6492 0.3529 0.2799; 0.2597 0.6036 0.2761; 0.2428 0.1036 0.2760"}}, "notes_on_the_results": {"doubts": ["No barrier towards the lower film was calculated, so this one may only rest on a shoulder on the way there."]}, "run_times": ["a crystal's r²SCAN+rVV10 relaxation in VASP, with steps from PET-MAD, 10 runs (12 to 24 atoms): 274 to 1,537 s each on 16 vCPUs (AMD EPYC, Intel Xeon).", "a search of the faces with the learned potential PET-MAD, 5 runs (72 atoms): 163 to 750 s each on 16 vCPUs (AMD EPYC, Intel Xeon).", "a film's r²SCAN+rVV10 relaxation in VASP, with steps from PET-MAD, 4 runs (72 atoms): 722 to 1,096 s each on 16 vCPUs (AMD EPYC).", "relaxations with the learned potential PET-MAD, 3 runs (72 atoms): 53 to 71 s each on 8 vCPUs (AMD EPYC, Intel Xeon).", "a film's single points in VASP, in r²SCAN+rVV10, r²SCAN, PBEsol and the LDA, with Bader's charges by critic2 (72 atoms): 2,414 s on 16 vCPUs (AMD EPYC).", "a film's one-shot HSE06 single point in VASP, after one in r²SCAN+rVV10 (72 atoms): 1,713 s on 32 vCPUs (AMD EPYC).", "a crystal's single points in VASP, in r²SCAN+rVV10, r²SCAN, PBEsol and the LDA, with Bader's charges by critic2 (24 atoms): 484 s on 8 vCPUs (AMD EPYC).", "a crystal's one-shot HSE06 single point in VASP, after one in r²SCAN+rVV10, 2 runs (24 atoms): 330 to 355 s each on 16 vCPUs (AMD EPYC).", "a crystal's single points in VASP, in r²SCAN+rVV10, r²SCAN, PBEsol and the LDA, with Bader's charges by critic2, 2 runs (12 to 24 atoms): 179 to 523 s each on 16 vCPUs (AMD EPYC).", "a crystal's one-shot HSE06 single point in VASP, after one in r²SCAN+rVV10 (12 atoms): 197 s on 8 vCPUs (AMD EPYC).", "a crystal's r²SCAN+rVV10 relaxation in VASP, with steps from PET-MAD, 2 runs (12 atoms): 330 to 446 s each on 8 vCPUs (Intel Xeon)."]}